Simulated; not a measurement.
{"formula": "AgGaS2", "space_group": "Pna2_1", "property": "refractive index and optical absorption", "method": {"name": "r²SCAN by independent particles, moved to HSE06's gap, without excitons, local fields, phonons or spin–orbit coupling", "program": "dft", "known_error": "In our tests on 54 crystals with direct gaps over 1.2 eV, it missed the refractive index measured below the gap by 3% on average, while Abbe numbers were about a quarter too high, and absorption near the edge was often only half the measured."}, "notes": ["The onsets share the error of HSE06's gap. In our tests on 80 compounds of Cu or Ag, HSE06 missed the measured gap by 0.35 eV on average, and was usually too narrow.", "The remaining notes are on the crystal's structure and ground state.", "r²SCAN puts Cu's and Ag's filled d levels too high, so such a compound's gap is typically 0.6 to 1.1 eV too narrow, and can close."], "structure": {"cell": {"a": 6.631, "b": 8.043, "c": 6.478}, "sites": [["Ag", "4a", 0.0856, 0.1263, 0], ["Ga", "4a", 0.0689, 0.6261, 0.008], ["S", "4a", 0.0589, 0.6083, 0.6545], ["S", "4a", 0.1001, 0.1404, 0.6097]], "relaxed_in": "r²SCAN", "starting_structure": "a guess, made by putting other elements into another crystal's structure, and relaxing or resizing it with learned potentials"}, "values": {"refractive_index_at_long_wavelengths": 2.41, "electronic_permittivity": 5.83, "refractive_index_at_589_nm": 2.57, "refractive_index_at_589_nm_by_polarisation": {"along a": 2.56, "along b": 2.57, "along c": 2.6}, "birefringence_at_long_wavelengths": 0.039, "birefringence_at_589_nm": 0.038, "abbe_number": null, "onset_of_direct_absorption_at_1_per_μm_eV": 2.49, "onset_above_band_gap_eV": 0.11, "onset_of_direct_absorption_at_10_per_μm_eV": 3.71, "direct_absorption_at_589_nm_per_μm": 0, "efficiency_of_an_ideal_solar_cell_0.5_μm_thick_by_direct_absorption_percent": 12.6}, "measured": ["Measured on AgGaS2 (chalcopyrite, I-42d): electronic permittivity 5.7.", "Measured on AgGaS2 (I-42d): electronic permittivity 5.7 (optical reflectivity).", "Measured on AgGaS2 (chalcopyrite, I-42d): refractive index 2.4.", "Measured on AgGaS2 (I-42d): refractive index 2.4521 (at 1064 nm, in the basal plane, 298 K).", "Measured on AgGaS2 (I-42d): refractive index 2.3745 (single crystal, at 1500 nm, along c, 293 K).", "Measured on AgGaS2 (chalcopyrite, I-42d): refractive index 2.4 (mid-infrared).", "Measured on AgGaS2 (I-42d): refractive index 2.3548 (single crystal, at 10000 nm, in the basal plane, 293 K).", "Measured on AgGaS2 (I-42d): refractive index 2.4 (single crystal, at 1060 nm, along c, 293 K).", "Measured on AgGaS2 (tetragonal (-42m), I-42d): refractive index 2.553 (at 633 nm, in the basal plane).", "Measured on AgGaS2 (I-42d): refractive index 2.5303 (at 600 nm, along c, prism).", "Measured on AgGaS2 (I-42d): size of the birefringence 0.053 (single crystal, negative uniaxial).", "Measured on AgGaS2 (I-42d): size of the birefringence 0.054 (ne < no)."], "ground_state": {"method": "r²SCAN", "program": "dft", "energy_above_hull_meV_per_atom": 0, "magnetic_order": "none"}, "notes_on_the_results": {"notes": ["Every transition is moved up by 0.68 eV, which makes the least direct gap 2.39 eV, as in HSE06. That is also its band gap.", "The transition across r²SCAN's least direct gap, at Γ, is allowed: its Kane energy 2|p|²/m is 2.13 eV, as a mean over polarisations (6.4 along a, 0.00 along b and 0.00 along c). Another strong transition lies only 0.12 eV higher, and isn't counted.", "Some polarisation reaches 1 per μm at 2.41 eV, and at 2.54 eV all of them do, a spread of 0.13 eV. By axis, it is first reached at 2.41 eV along a, 2.54 eV along b and 2.51 eV along c.", "Up to 9 eV, the mean ε₂, smoothed, has a peak of 8.7 at 6.9 eV.", "The mean index rises by 0.1995 from 656 to 486 nm, for an Abbe number of 7.9, which doesn't count, since the crystal absorbs at or near those wavelengths.", "Sunlight (AM1.5G) offers 7.7 mA/cm² above the band gap of 2.39 eV, of which a film 500 nm thick on a mirror, with no reflection at its front, absorbs 6.6. With only the radiative loss of a perfect absorber with that gap, a film's efficiency would be 12.6%."]}, "run_times": {"this_property": ["HSE06 single point with band energies (16 atoms, 36 k-points, bands at 4 k-points): 35 s on 16 vCPUs (AMD EPYC).", "r²SCAN single point with independent-particle optics, 2 runs (16 atoms, 54 k-points): 26 s (1 k-point for the optics, 27 empty bands) and 10 min (66 empty bands) on 4 vCPUs (AMD EPYC).", "Together these used 52 vCPU-minutes."]}}